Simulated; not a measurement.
{"formula": "ZnS", "space_group": "F-43m", "property": "sound speeds, the Debye temperature, and rough estimates of the thermal conductivity", "method": {"name": "Christoffel's equation for sound, starting from the crystal as relaxed in rVV10", "program": "VASP 6.6.1", "run_in": "rVV10", "by_quantity": ["Debye temperature, longitudinal speed of sound, transverse speed of sound: rVV10, from the elastic constants"], "in_general": "The elastic constants, from strained cells in the ground state's own method, give the speeds and the Debye temperature. Cahill's model gives the conductivity of a glass, and Slack's formula a rough one for the crystal, with no scattering calculated and the anharmonicity guessed from Poisson's ratio. In our test on 51 measured crystals, with r²SCAN's elastic constants, Slack's was typically off by a factor of 2.6, either way. The ground state's own program gives the stresses. Our own scripts fit the elastic constants to them, and apply the published formulas."}, "values": {"longitudinal_sound_speed_of_a_polycrystal_in_km/s": 5.33, "shear_sound_speed_of_a_polycrystal_in_km/s": 2.84, "Debye_mean_of_the_sound_speeds_in_km/s": 3.13, "highest_sound_speed_in_any_direction_in_km/s": 5.72, "lowest_sound_speed_in_any_direction_in_km/s": 2.21, "acoustic_impedance_of_a_polycrystal_in_MRayl": 21.2, "Debye_temperature_from_the_elastic_constants_in_K": 342, "least_lattice_thermal_conductivity_at_300_K_by_Cahill's_model_in_W/(m_K)": 0.75, "lattice_thermal_conductivity_at_300_K_by_Slack's_formula_in_W/(m_K)": 10.8}, "structure": {"cell": {"a": 5.458}, "sites": [["Zn", "4a", 0, 0, 0], ["S", "4c", 0.25, 0.25, 0.25]], "relaxed_in": "rVV10", "starting_structure": "a measured one from the Crystallography Open Database"}, "notes_on_the_results": {"notes": ["Sound, from the elastic constants by VASP's rVV10: in a polycrystal 5.33 km/s lengthwise and 2.84 in shear, from a bulk modulus of 70.4 GPa, a shear modulus of 32.1 GPa and a density of 3.98 g/cm³. Its acoustic impedance is 21.2 MRayl.", "The three waves' speeds in km/s are 4.92, 3.36 and 3.36 along a. Over all directions they range from 2.21 to 5.72.", "Debye temperature: 342 K, from a mean speed of 3.13 km/s, which is over the single crystal's directions and weights the slowest waves most.", "Cahill's model gives 0.75 W/(m K) at 300 K for the conductivity that its lattice would have as a glass, which is roughly the least that it could have.", "Slack's formula gives 11 W/(m K) at 300 K, for 2 atoms in the primitive cell and a Grüneisen parameter of 1.79, which is only guessed from Poisson's ratio, 0.30. No scattering of phonons was calculated."]}, "run_times": {"this_calculation": ["The learned potential PET-OMat, finite-difference Hessian to precondition DFT's relaxation, 2 runs (2 atoms): 11 s each on 4 vCPUs (AMD EPYC).", "VASP, rVV10 relaxation in a fixed cell for the elastic constants, 2 runs (2 atoms, 432 k-points, 2 steps): 18 to 21 s each on 16 vCPUs (AMD EPYC).", "Together these used 12 vCPU-minutes."]}}